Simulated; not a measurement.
{"material": "amorphous Sc₀.₉Al₀.₁O₁.₅ on GaN", "family": "amorphous insulators on GaN and silicon carbide", "design": {"channel": "GaN", "host": "Sc", "guest": "Al", "share": 0.1, "nitrogen": 0}, "what": "one periodic stack of amorphous Sc₀.₉Al₀.₁O₁.₅ and GaN(0001), with two interfaces", "formula": "Al5Ga120Sc41H18N120O78", "method": "Quenched from the melt with the learned potential PET-MAD, and partly relaxed in r²SCAN with the channel's inner planes held. The barriers use this stack's line-up, HSE06 edges for the channel, and dielectric-dependent PBE0 edges for the vibrating glass. The channel is two mirrored halves, whose backs are capped with hydrogen and face each other across a gap.", "check_against_measurements": {"summary": "Barriers for holes were compared with 18 photoemission values from three groups, mostly of simple oxides on GaN. A change of insulator within one group's values was 0.63 eV off, against 1.03 eV for predicting no change, but among the metal oxides alone it was hardly better than predicting no change. Barriers for electrons failed the same check (1.6 eV off, no better than no change), and oxynitrides, the interface's own dipole and the other properties are unchecked.", "properties": {"barrier for holes": {"bar": "missed, with an error in a change of 0.63 eV, where 0.5 was allowed and predicting no change gives 1.03", "least_change_taken_as_resolved": "0.65 eV"}}, "failed": {"barrier for electrons": "an error in a change of 1.63 eV, against a bar of 0.50 and 1.60 for predicting no change"}}, "known_limit": "Against 12 measured cases on GaN and SiC, ten of this method's conduction edges were within about 0.8 eV, as often high as low. MgO's was about 3 eV too low, and that of an oxide of Al and Ti 1.5 eV too high. So a change in the barrier for electrons between insulators was no better than predicting none.", "caveats": ["By our own rule, a cell is partly crystallised if its cations' strongest Bragg peak is over half a perfect crystal's. Glassy ones have 0.15 to 0.4 of it, and some lie between.", "The hybrid's gaps of these glasses can miss those of real films by about 2 eV either way. Silica's is 9.9 eV against a measured 8.9 (Afanas'ev and Stesmans, 2000), and MgO's barriers on GaN are 2.3 eV for holes and 0.1 for electrons, against a measured 1.2 and 2.8 (Supardan and colleagues, 2019)."], "quench_ps": 13.8, "partly_crystallised": false, "strongest_bragg_peak_of_the_cations": 0.429, "barriers_ev": {"electrons": 1.645, "holes": 1.16}, "r2scan_gap_at_one_k_point_ev": 2.122, "largest_force_left_ev_angstrom": 0.1, "structure_from_learned_potential": {"lattice_angstrom": [[9.567, 5.524, 0.0], [-9.567, 5.524, 0.0], [0.0, 0.0, 46.661]], "sites_fractional": [["Ga", 0.995, 0.5007, 0.6011], ["Ga", 0.1657, 0.839, 0.6001], ["Ga", 0.9979, 0.0044, 0.6021], ["Ga", 0.1639, 0.3361, 0.6016], ["Ga", 0.3337, 0.6724, 0.6003], ["Ga", 0.3298, 0.1701, 0.6014], ["Ga", 0.4984, 0.505, 0.6019], ["Ga", 0.6629, 0.8365, 0.602], ["Ga", 0.4963, 0.0033, 0.6006], ["Ga", 0.6622, 0.3341, 0.6011], ["Ga", 0.8292, 0.6694, 0.6014], ["Ga", 0.8285, 0.1687, 0.6028], ["N", 0.164, 0.6693, 0.5877], ["N", 0.3314, 0.0042, 0.5868], ["N", 0.1631, 0.1694, 0.5875], ["N", 0.3305, 0.5034, 0.5875], ["N", 0.4989, 0.8381, 0.5871], ["N", 0.4965, 0.3372, 0.5881], ["N", 0.6647, 0.671, 0.5876], ["N", 0.8309, 0.0024, 0.5882], ["N", 0.6633, 0.1682, 0.5872], ["N", 0.8295, 0.5028, 0.5875], ["N", 0.997, 0.8364, 0.588], ["N", 0.9962, 0.3344, 0.5883], ["Ga", 0.1663, 0.6668, 0.5457], ["Ga", 0.3335, 0.0007, 0.5453], ["Ga", 0.1661, 0.1668, 0.5458], ["Ga", 0.333, 0.5001, 0.5458], ["Ga", 0.5004, 0.8341, 0.5455], ["Ga", 0.4996, 0.3339, 0.546], ["Ga", 0.6664, 0.6673, 0.5459], ["Ga", 0.833, 0.0004, 0.5463], ["Ga", 0.6667, 0.1668, 0.5457], ["Ga", 0.8328, 0.5004, 0.5458], ["Ga", 0.9993, 0.8338, 0.5459], ["Ga", 0.9993, 0.333, 0.5462], ["N", 0.0, 0.5, 0.5319], ["N", 0.1667, 0.8333, 0.5319], ["N", 0.0, 0.0, 0.5319], ["N", 0.1667, 0.3333, 0.5319], ["N", 0.3333, 0.6667, 0.5319], ["N", 0.3333, 0.1667, 0.5319], ["N", 0.5, 0.5, 0.5319], ["N", 0.6667, 0.8333, 0.5319], ["N", 0.5, 0.0, 0.5319], ["N", 0.6667, 0.3333, 0.5319], ["N", 0.8333, 0.6667, 0.5319], ["N", 0.8333, 0.1667, 0.5319], ["Ga", 0.0, 0.5, 0.49], ["Ga", 0.1667, 0.8333, 0.49], ["Ga", 0.0, 0.0, 0.49], ["Ga", 0.1667, 0.3333, 0.49], ["Ga", 0.3333, 0.6667, 0.49], ["Ga", 0.3333, 0.1667, 0.49], ["Ga", 0.5, 0.5, 0.49], ["Ga", 0.6667, 0.8333, 0.49], ["Ga", 0.5, 0.0, 0.49], ["Ga", 0.6667, 0.3333, 0.49], ["Ga", 0.8333, 0.6667, 0.49], ["Ga", 0.8333, 0.1667, 0.49], ["N", 0.1667, 0.6667, 0.4763], ["N", 0.3333, 1.0, 0.4763], ["N", 0.1667, 0.1667, 0.4763], ["N", 0.3333, 0.5, 0.4763], ["N", 0.5, 0.8333, 0.4763], ["N", 0.5, 0.3333, 0.4763], ["N", 0.6667, 0.6667, 0.4763], ["N", 0.8333, 1.0, 0.4763], ["N", 0.6667, 0.1667, 0.4763], ["N", 0.8333, 0.5, 0.4763], ["N", 0.0, 0.8333, 0.4763], ["N", 1.0, 0.3333, 0.4763], ["Ga", 0.1667, 0.6667, 0.4343], ["Ga", 0.3333, 1.0, 0.4343], ["Ga", 0.1667, 0.1667, 0.4343], ["Ga", 0.3333, 0.5, 0.4343], ["Ga", 0.5, 0.8333, 0.4343], ["Ga", 0.5, 0.3333, 0.4343], ["Ga", 0.6667, 0.6667, 0.4343], ["Ga", 0.8333, 1.0, 0.4343], ["Ga", 0.6667, 0.1667, 0.4343], ["Ga", 0.8333, 0.5, 0.4343], ["Ga", 0.0, 0.8333, 0.4343], ["Ga", 1.0, 0.3333, 0.4343], ["N", 0.0, 0.5, 0.4206], ["N", 0.1667, 0.8333, 0.4206], ["N", 0.0, 0.0, 0.4206], ["N", 0.1667, 0.3333, 0.4206], ["N", 0.3333, 0.6667, 0.4206], ["N", 0.3333, 0.1667, 0.4206], ["N", 0.5, 0.5, 0.4206], ["N", 0.6667, 0.8333, 0.4206], ["N", 0.5, 0.0, 0.4206], ["N", 0.6667, 0.3333, 0.4206], ["N", 0.8333, 0.6667, 0.4206], ["N", 0.8333, 0.1667, 0.4206], ["Ga", 0.0, 0.5, 0.3787], ["Ga", 0.1667, 0.8333, 0.3787], ["Ga", 0.0, 0.0, 0.3787], ["Ga", 0.1667, 0.3333, 0.3787], ["Ga", 0.3333, 0.6667, 0.3787], ["Ga", 0.3333, 0.1667, 0.3787], ["Ga", 0.5, 0.5, 0.3787], ["Ga", 0.6667, 0.8333, 0.3787], ["Ga", 0.5, 0.0, 0.3787], ["Ga", 0.6667, 0.3333, 0.3787], ["Ga", 0.8333, 0.6667, 0.3787], ["Ga", 0.8333, 0.1667, 0.3787], ["N", 0.1667, 0.6667, 0.3649], ["N", 0.3333, 1.0, 0.3649], ["N", 0.1667, 0.1667, 0.3649], ["N", 0.3333, 0.5, 0.3649], ["N", 0.5, 0.8333, 0.3649], ["N", 0.5, 0.3333, 0.3649], ["N", 0.6667, 0.6667, 0.3649], ["N", 0.8333, 1.0, 0.3649], ["N", 0.6667, 0.1667, 0.3649], ["N", 0.8333, 0.5, 0.3649], ["N", 0.0, 0.8333, 0.3649], ["N", 1.0, 0.3333, 0.3649], ["H", 0.3333, 1.0, 0.3431], ["H", 0.1667, 0.1667, 0.3431], ["H", 0.3333, 0.5, 0.3431], ["H", 0.5, 0.8333, 0.3431], ["H", 0.6667, 0.6667, 0.3431], ["H", 0.6667, 0.1667, 0.3431], ["H", 0.8333, 0.5, 0.3431], ["H", 0.0, 0.8333, 0.3431], ["H", 1.0, 0.3333, 0.3431], ["Ga", 0.0007, 0.4965, 0.001], ["Ga", 0.1687, 0.8308, 0.0013], ["Ga", 0.0033, 0.997, 0.0004], ["Ga", 0.1701, 0.3313, 0.0014], ["Ga", 0.3371, 0.6635, 0.0006], ["Ga", 0.3375, 0.165, 0.0005], ["Ga", 0.5033, 0.4982, 0.0002], ["Ga", 0.6693, 0.8305, 0.9996], ["Ga", 0.5024, 0.9973, 0.9999], ["Ga", 0.6697, 0.3308, 0.9993], ["Ga", 0.8371, 0.6645, 0.9992], ["Ga", 0.8347, 0.1627, 0.001], ["N", 0.1693, 0.6632, 0.0138], ["N", 0.3362, 0.9969, 0.0141], ["N", 0.1698, 0.164, 0.0139], ["N", 0.3375, 0.4986, 0.0144], ["N", 0.5029, 0.8313, 0.0136], ["N", 0.5046, 0.3329, 0.0138], ["N", 0.6704, 0.6651, 0.0133], ["N", 0.8348, 0.9967, 0.0139], ["N", 0.6679, 0.1641, 0.0135], ["N", 0.8344, 0.4975, 0.0136], ["N", 0.0016, 0.8296, 0.0142], ["N", 0.0008, 0.33, 0.0143], ["Ga", 0.1672, 0.6662, 0.0558], ["Ga", 0.334, 0.9997, 0.0558], ["Ga", 0.1671, 0.1661, 0.0557], ["Ga", 0.3343, 0.5001, 0.0559], ["Ga", 0.5007, 0.8333, 0.0555], ["Ga", 0.5009, 0.3335, 0.0555], ["Ga", 0.6674, 0.6666, 0.0553], ["Ga", 0.8334, 0.9993, 0.0556], ["Ga", 0.6667, 0.1666, 0.0555], ["Ga", 0.8331, 0.4998, 0.0555], ["Ga", 0.9998, 0.8326, 0.0557], ["Ga", 0.0, 0.3329, 0.0559], ["N", 0.0, 0.5, 0.0694], ["N", 0.1667, 0.8333, 0.0694], ["N", 0.0, 0.0, 0.0694], ["N", 0.1667, 0.3333, 0.0694], ["N", 0.3333, 0.6667, 0.0694], ["N", 0.3333, 0.1667, 0.0694], ["N", 0.5, 0.5, 0.0694], ["N", 0.6667, 0.8333, 0.0694], ["N", 0.5, 0.0, 0.0694], ["N", 0.6667, 0.3333, 0.0694], ["N", 0.8333, 0.6667, 0.0694], ["N", 0.8333, 0.1667, 0.0694], ["Ga", 0.0, 0.5, 0.1113], ["Ga", 0.1667, 0.8333, 0.1113], ["Ga", 0.0, 0.0, 0.1113], ["Ga", 0.1667, 0.3333, 0.1113], ["Ga", 0.3333, 0.6667, 0.1113], ["Ga", 0.3333, 0.1667, 0.1113], ["Ga", 0.5, 0.5, 0.1113], ["Ga", 0.6667, 0.8333, 0.1113], ["Ga", 0.5, 0.0, 0.1113], ["Ga", 0.6667, 0.3333, 0.1113], ["Ga", 0.8333, 0.6667, 0.1113], ["Ga", 0.8333, 0.1667, 0.1113], ["N", 0.1667, 0.6667, 0.125], ["N", 0.3333, 1.0, 0.125], ["N", 0.1667, 0.1667, 0.125], ["N", 0.3333, 0.5, 0.125], ["N", 0.5, 0.8333, 0.125], ["N", 0.5, 0.3333, 0.125], ["N", 0.6667, 0.6667, 0.125], ["N", 0.8333, 1.0, 0.125], ["N", 0.6667, 0.1667, 0.125], ["N", 0.8333, 0.5, 0.125], ["N", 0.0, 0.8333, 0.125], ["N", 1.0, 0.3333, 0.125], ["Ga", 0.1667, 0.6667, 0.167], ["Ga", 0.3333, 1.0, 0.167], ["Ga", 0.1667, 0.1667, 0.167], ["Ga", 0.3333, 0.5, 0.167], ["Ga", 0.5, 0.8333, 0.167], ["Ga", 0.5, 0.3333, 0.167], ["Ga", 0.6667, 0.6667, 0.167], ["Ga", 0.8333, 1.0, 0.167], ["Ga", 0.6667, 0.1667, 0.167], ["Ga", 0.8333, 0.5, 0.167], ["Ga", 0.0, 0.8333, 0.167], ["Ga", 1.0, 0.3333, 0.167], ["N", 0.0, 0.5, 0.1807], ["N", 0.1667, 0.8333, 0.1807], ["N", 0.0, 0.0, 0.1807], ["N", 0.1667, 0.3333, 0.1807], ["N", 0.3333, 0.6667, 0.1807], ["N", 0.3333, 0.1667, 0.1807], ["N", 0.5, 0.5, 0.1807], ["N", 0.6667, 0.8333, 0.1807], ["N", 0.5, 0.0, 0.1807], ["N", 0.6667, 0.3333, 0.1807], ["N", 0.8333, 0.6667, 0.1807], ["N", 0.8333, 0.1667, 0.1807], ["Ga", 0.0, 0.5, 0.2226], ["Ga", 0.1667, 0.8333, 0.2226], ["Ga", 0.0, 0.0, 0.2226], ["Ga", 0.1667, 0.3333, 0.2226], ["Ga", 0.3333, 0.6667, 0.2226], ["Ga", 0.3333, 0.1667, 0.2226], ["Ga", 0.5, 0.5, 0.2226], ["Ga", 0.6667, 0.8333, 0.2226], ["Ga", 0.5, 0.0, 0.2226], ["Ga", 0.6667, 0.3333, 0.2226], ["Ga", 0.8333, 0.6667, 0.2226], ["Ga", 0.8333, 0.1667, 0.2226], ["N", 0.1667, 0.6667, 0.2364], ["N", 0.3333, 1.0, 0.2364], ["N", 0.1667, 0.1667, 0.2364], ["N", 0.3333, 0.5, 0.2364], ["N", 0.5, 0.8333, 0.2364], ["N", 0.5, 0.3333, 0.2364], ["N", 0.6667, 0.6667, 0.2364], ["N", 0.8333, 1.0, 0.2364], ["N", 0.6667, 0.1667, 0.2364], ["N", 0.8333, 0.5, 0.2364], ["N", 0.0, 0.8333, 0.2364], ["N", 1.0, 0.3333, 0.2364], ["H", 0.3333, 1.0, 0.2582], ["H", 0.1667, 0.1667, 0.2582], ["H", 0.3333, 0.5, 0.2582], ["H", 0.5, 0.8333, 0.2582], ["H", 0.6667, 0.6667, 0.2582], ["H", 0.6667, 0.1667, 0.2582], ["H", 0.8333, 0.5, 0.2582], ["H", 0.0, 0.8333, 0.2582], ["H", 1.0, 0.3333, 0.2582], ["O", 0.9956, 0.0074, 0.6424], ["Sc", 0.798, 0.1452, 0.8146], ["O", 0.5975, 0.0484, 0.8619], ["Sc", 0.3335, 0.5056, 0.6629], ["O", 0.0264, 0.6664, 0.9128], ["O", 0.3465, 0.3299, 0.9143], ["Sc", 0.8082, 0.4915, 0.6632], ["Sc", 0.8442, 0.4955, 0.9314], ["O", 0.8125, 0.3398, 0.6882], ["Sc", 0.8216, 0.0111, 0.6681], ["Sc", 0.6559, 0.6733, 0.6682], ["O", 0.5046, 0.4958, 0.9601], ["Sc", 0.8515, 0.995, 0.9366], ["Sc", 0.9843, 0.6018, 0.7257], ["O", 0.3436, 0.6622, 0.9604], ["O", 0.8931, 0.1734, 0.8536], ["O", 0.474, 0.5455, 0.8452], ["Sc", 0.3295, 0.4804, 0.9358], ["Sc", 0.7345, 0.9911, 0.8697], ["Sc", 0.6666, 0.7138, 0.8247], ["O", 0.4586, 0.139, 0.6884], ["O", 0.539, 0.2904, 0.8464], ["O", 0.3663, 0.7005, 0.8632], ["Al", 0.4954, 0.6591, 0.8746], ["O", 0.686, 0.9285, 0.8237], ["Sc", 0.681, 0.1632, 0.9336], ["O", 0.1721, 0.828, 0.9614], ["O", 0.827, 0.8389, 0.6855], ["O", 0.8068, 0.1546, 0.6417], ["Sc", 0.01, 0.8336, 0.9344], ["O", 0.31, 0.147, 0.6403], ["Sc", 0.9567, 0.5864, 0.8249], ["O", 0.3269, 0.8193, 0.9151], ["Sc", 0.3557, 0.3131, 0.8379], ["O", 0.3466, 0.632, 0.7515], ["O", 0.0077, 0.175, 0.9101], ["O", 0.0863, 0.5306, 0.8536], ["O", 0.3379, 0.847, 0.6847], ["O", 0.2045, 0.3498, 0.8572], ["O", 0.9931, 0.5168, 0.6406], ["O", 0.322, 0.3446, 0.6891], ["O", 0.477, 0.4489, 0.7477], ["O", 0.3351, 0.9284, 0.8563], ["O", 0.6797, 0.3266, 0.9592], ["O", 0.0839, 0.5847, 0.7936], ["Sc", 0.479, 0.9036, 0.8283], ["Sc", 0.4459, 0.0716, 0.7744], ["Sc", 0.2778, 0.5445, 0.8307], ["O", 0.5516, 0.3212, 0.7869], ["Sc", 0.6795, 0.6619, 0.9334], ["O", 0.8374, 0.1575, 0.9608], ["Sc", 0.5074, 0.3298, 0.9362], ["O", 0.6679, 0.3285, 0.6402], ["Al", 0.3268, 0.0136, 0.6587], ["O", 0.0062, 0.4349, 0.7326], ["O", 0.6511, 0.5013, 0.6891], ["O", 0.3115, 0.9159, 0.8], ["O", 0.921, 0.2269, 0.7835], ["O", 0.3522, 0.1391, 0.7444], ["O", 0.4951, 0.651, 0.9128], ["O", 0.6692, 0.7821, 0.867], ["Sc", 0.2121, 0.9677, 0.8314], ["Sc", 0.3113, 0.9722, 0.7167], ["O", 0.1617, 0.4843, 0.9146], ["O", 0.0711, 0.7712, 0.8452], ["Sc", 0.0086, 0.3245, 0.9392], ["O", 0.8452, 0.8332, 0.9161], ["O", 0.4804, 0.694, 0.6864], ["O", 0.8421, 0.659, 0.9592], ["O", 0.6454, 0.8384, 0.6419], ["Al", 0.4346, 0.5624, 0.7699], ["O", 0.505, 0.1574, 0.9142], ["Sc", 0.6535, 0.1684, 0.6666], ["O", 0.2736, 0.1325, 0.8631], ["Sc", 0.9889, 0.8412, 0.6667], ["O", 0.1738, 0.3466, 0.9625], ["O", 0.8148, 0.3683, 0.8148], ["O", 0.5001, 0.5328, 0.6408], ["Sc", 0.3473, 0.2766, 0.7723], ["O", 0.6808, 0.9903, 0.9142], ["O", 0.6741, 0.494, 0.916], ["Sc", 0.3342, 0.997, 0.9379], ["O", 0.18, 0.3393, 0.6412], ["O", 0.1734, 0.8513, 0.6404], ["O", 0.3264, 0.4285, 0.7963], ["O", 0.2813, 0.1541, 0.8071], ["O", 0.9888, 0.6651, 0.6853], ["Sc", 0.4711, 0.123, 0.8719], ["O", 0.3843, 0.7167, 0.8067], ["Sc", 0.0373, 0.3443, 0.8741], ["Sc", 0.9393, 0.4037, 0.7732], ["Sc", 0.4801, 0.3366, 0.7043], ["O", 0.8495, 0.3255, 0.9142], ["O", 0.9915, 0.978, 0.9616], ["O", 0.3674, 0.1639, 0.9621], ["Sc", 0.1847, 0.1649, 0.898], ["O", 0.6671, 0.8248, 0.9595], ["O", 0.509, 0.9914, 0.9595], ["O", 0.6044, 0.6602, 0.7839], ["Sc", 0.171, 0.657, 0.9385], ["O", 0.1884, 0.5441, 0.6881], ["O", 0.4753, 0.9955, 0.641], ["O", 0.1772, 0.9951, 0.9152], ["O", 0.8214, 0.6717, 0.6417], ["O", 0.7798, 0.6145, 0.815], ["O", 0.0012, 0.4942, 0.961], ["Sc", 0.5034, 0.8281, 0.9346], ["O", 0.3399, 0.6907, 0.6404], ["O", 0.18, 0.9919, 0.686], ["O", 0.4248, 0.9301, 0.7476], ["O", 0.1737, 0.7531, 0.7355], ["O", 0.8419, 0.5287, 0.7572], ["O", 0.9964, 0.1737, 0.6884], ["Al", 0.6315, 0.287, 0.8163], ["Sc", 0.2697, 0.7432, 0.7743], ["Sc", 0.3397, 0.7025, 0.7132], ["O", 0.5909, 0.1114, 0.8062], ["Sc", 0.1972, 0.7324, 0.8742], ["O", 0.6388, 0.9918, 0.6833], ["Sc", 0.9973, 0.3513, 0.6934], ["Sc", 0.1653, 0.1765, 0.6664], ["Sc", 0.6821, 0.5284, 0.7753], ["Sc", 0.1576, 0.6746, 0.6598], ["Al", 0.4987, 0.8496, 0.6618]]}, "structure_after_r2scan": {"lattice_angstrom": [[9.567, 5.524, 0.0], [-9.567, 5.524, 0.0], [0.0, 0.0, 46.661]], "sites_fractional": [["Ga", 0.9954, 0.4986, 0.6007], ["Ga", 0.1663, 0.8359, 0.6001], ["Ga", 0.9979, 0.0016, 0.6019], ["Ga", 0.1642, 0.3326, 0.6009], ["Ga", 0.3338, 0.6696, 0.6003], ["Ga", 0.3297, 0.1672, 0.6009], ["Ga", 0.4991, 0.5025, 0.6014], ["Ga", 0.6633, 0.8336, 0.602], ["Ga", 0.4961, 0.9997, 0.6006], ["Ga", 0.6626, 0.3312, 0.6008], ["Ga", 0.8293, 0.6661, 0.6014], ["Ga", 0.8284, 0.1648, 0.6022], ["N", 0.1647, 0.6672, 0.5875], ["N", 0.3317, 0.0013, 0.5867], ["N", 0.163, 0.1661, 0.5872], ["N", 0.331, 0.5012, 0.5875], ["N", 0.4993, 0.8353, 0.5871], ["N", 0.4969, 0.3345, 0.5879], ["N", 0.6655, 0.6689, 0.5875], ["N", 0.8311, 0.9991, 0.588], ["N", 0.6629, 0.165, 0.5872], ["N", 0.8295, 0.5001, 0.5873], ["N", 0.9976, 0.8338, 0.5882], ["N", 0.9963, 0.3319, 0.5881], ["Ga", 0.1665, 0.6667, 0.5457], ["Ga", 0.3335, 0.0004, 0.5454], ["Ga", 0.166, 0.1664, 0.5457], ["Ga", 0.3331, 0.5, 0.5458], ["Ga", 0.5004, 0.8339, 0.5456], ["Ga", 0.4997, 0.3336, 0.546], ["Ga", 0.6666, 0.6672, 0.5459], ["Ga", 0.833, 0.9998, 0.5462], ["Ga", 0.6664, 0.1664, 0.5457], ["Ga", 0.8327, 0.5002, 0.5457], ["Ga", 0.9994, 0.8335, 0.546], ["Ga", 0.9993, 0.3327, 0.5461], ["N", 0.0, 0.5, 0.5319], ["N", 0.1667, 0.8333, 0.5319], ["N", 0.0, 0.0, 0.5319], ["N", 0.1667, 0.3333, 0.5319], ["N", 0.3333, 0.6667, 0.5319], ["N", 0.3333, 0.1667, 0.5319], ["N", 0.5, 0.5, 0.5319], ["N", 0.6667, 0.8333, 0.5319], ["N", 0.5, 0.0, 0.5319], ["N", 0.6667, 0.3333, 0.5319], ["N", 0.8333, 0.6667, 0.5319], ["N", 0.8333, 0.1667, 0.5319], ["Ga", 0.0, 0.5, 0.49], ["Ga", 0.1667, 0.8333, 0.49], ["Ga", 0.0, 0.0, 0.49], ["Ga", 0.1667, 0.3333, 0.49], ["Ga", 0.3333, 0.6667, 0.49], ["Ga", 0.3333, 0.1667, 0.49], ["Ga", 0.5, 0.5, 0.49], ["Ga", 0.6667, 0.8333, 0.49], ["Ga", 0.5, 0.0, 0.49], ["Ga", 0.6667, 0.3333, 0.49], ["Ga", 0.8333, 0.6667, 0.49], ["Ga", 0.8333, 0.1667, 0.49], ["N", 0.1667, 0.6667, 0.4763], ["N", 0.3333, 1.0, 0.4763], ["N", 0.1667, 0.1667, 0.4763], ["N", 0.3333, 0.5, 0.4763], ["N", 0.5, 0.8333, 0.4763], ["N", 0.5, 0.3333, 0.4763], ["N", 0.6667, 0.6667, 0.4763], ["N", 0.8333, 1.0, 0.4763], ["N", 0.6667, 0.1667, 0.4763], ["N", 0.8333, 0.5, 0.4763], ["N", 0.0, 0.8333, 0.4763], ["N", 1.0, 0.3333, 0.4763], ["Ga", 0.1667, 0.6667, 0.4343], ["Ga", 0.3333, 1.0, 0.4343], ["Ga", 0.1667, 0.1667, 0.4343], ["Ga", 0.3333, 0.5, 0.4343], ["Ga", 0.5, 0.8333, 0.4343], ["Ga", 0.5, 0.3333, 0.4343], ["Ga", 0.6667, 0.6667, 0.4343], ["Ga", 0.8333, 1.0, 0.4343], ["Ga", 0.6667, 0.1667, 0.4343], ["Ga", 0.8333, 0.5, 0.4343], ["Ga", 0.0, 0.8333, 0.4343], ["Ga", 1.0, 0.3333, 0.4343], ["N", 0.0, 0.5, 0.4206], ["N", 0.1667, 0.8333, 0.4206], ["N", 0.0, 0.0, 0.4206], ["N", 0.1667, 0.3333, 0.4206], ["N", 0.3333, 0.6667, 0.4206], ["N", 0.3333, 0.1667, 0.4206], ["N", 0.5, 0.5, 0.4206], ["N", 0.6667, 0.8333, 0.4206], ["N", 0.5, 0.0, 0.4206], ["N", 0.6667, 0.3333, 0.4206], ["N", 0.8333, 0.6667, 0.4206], ["N", 0.8333, 0.1667, 0.4206], ["Ga", 0.0, 0.5, 0.3787], ["Ga", 0.1667, 0.8333, 0.3787], ["Ga", 0.0, 0.0, 0.3787], ["Ga", 0.1667, 0.3333, 0.3787], ["Ga", 0.3333, 0.6667, 0.3787], ["Ga", 0.3333, 0.1667, 0.3787], ["Ga", 0.5, 0.5, 0.3787], ["Ga", 0.6667, 0.8333, 0.3787], ["Ga", 0.5, 0.0, 0.3787], ["Ga", 0.6667, 0.3333, 0.3787], ["Ga", 0.8333, 0.6667, 0.3787], ["Ga", 0.8333, 0.1667, 0.3787], ["N", 0.1667, 0.6667, 0.3649], ["N", 0.3333, 1.0, 0.3649], ["N", 0.1667, 0.1667, 0.3649], ["N", 0.3333, 0.5, 0.3649], ["N", 0.5, 0.8333, 0.3649], ["N", 0.5, 0.3333, 0.3649], ["N", 0.6667, 0.6667, 0.3649], ["N", 0.8333, 1.0, 0.3649], ["N", 0.6667, 0.1667, 0.3649], ["N", 0.8333, 0.5, 0.3649], ["N", 0.0, 0.8333, 0.3649], ["N", 1.0, 0.3333, 0.3649], ["H", 0.3333, 1.0, 0.3431], ["H", 0.1667, 0.1667, 0.3431], ["H", 0.3333, 0.5, 0.3431], ["H", 0.5, 0.8333, 0.3431], ["H", 0.6667, 0.6667, 0.3431], ["H", 0.6667, 0.1667, 0.3431], ["H", 0.8333, 0.5, 0.3431], ["H", 0.0, 0.8333, 0.3431], ["H", 1.0, 0.3333, 0.3431], ["Ga", 0.001, 0.4994, 0.0009], ["Ga", 0.1689, 0.834, 0.0013], ["Ga", 0.0033, 0.9999, 0.0003], ["Ga", 0.1704, 0.3343, 0.0011], ["Ga", 0.3371, 0.6663, 0.0004], ["Ga", 0.3374, 0.1679, 0.0005], ["Ga", 0.5031, 0.5014, 0.0001], ["Ga", 0.6694, 0.8335, 0.9996], ["Ga", 0.5025, 0.0005, 1.0], ["Ga", 0.67, 0.334, 0.9995], ["Ga", 0.8372, 0.6673, 0.9993], ["Ga", 0.835, 0.1657, 0.001], ["N", 0.1696, 0.6661, 0.0137], ["N", 0.3365, 0.9999, 0.0141], ["N", 0.1699, 0.167, 0.0137], ["N", 0.3376, 0.5014, 0.0142], ["N", 0.5031, 0.8341, 0.0135], ["N", 0.5048, 0.336, 0.0137], ["N", 0.6706, 0.6678, 0.0132], ["N", 0.8351, 0.9994, 0.0138], ["N", 0.6684, 0.1671, 0.0136], ["N", 0.8351, 0.5005, 0.0137], ["N", 0.0018, 0.8325, 0.0141], ["N", 0.0014, 0.3329, 0.0141], ["Ga", 0.1672, 0.6666, 0.0556], ["Ga", 0.334, 0.0001, 0.0557], ["Ga", 0.1671, 0.1666, 0.0556], ["Ga", 0.3342, 0.5004, 0.0558], ["Ga", 0.5006, 0.8337, 0.0554], ["Ga", 0.5009, 0.334, 0.0555], ["Ga", 0.6674, 0.6669, 0.0552], ["Ga", 0.8334, 0.9997, 0.0556], ["Ga", 0.6667, 0.1669, 0.0555], ["Ga", 0.8332, 0.5002, 0.0555], ["Ga", 0.9998, 0.833, 0.0557], ["Ga", 0.0001, 0.3333, 0.0558], ["N", 0.0, 0.5, 0.0694], ["N", 0.1667, 0.8333, 0.0694], ["N", 0.0, 0.0, 0.0694], ["N", 0.1667, 0.3333, 0.0694], ["N", 0.3333, 0.6667, 0.0694], ["N", 0.3333, 0.1667, 0.0694], ["N", 0.5, 0.5, 0.0694], ["N", 0.6667, 0.8333, 0.0694], ["N", 0.5, 0.0, 0.0694], ["N", 0.6667, 0.3333, 0.0694], ["N", 0.8333, 0.6667, 0.0694], ["N", 0.8333, 0.1667, 0.0694], ["Ga", 0.0, 0.5, 0.1113], ["Ga", 0.1667, 0.8333, 0.1113], ["Ga", 0.0, 0.0, 0.1113], ["Ga", 0.1667, 0.3333, 0.1113], ["Ga", 0.3333, 0.6667, 0.1113], ["Ga", 0.3333, 0.1667, 0.1113], ["Ga", 0.5, 0.5, 0.1113], ["Ga", 0.6667, 0.8333, 0.1113], ["Ga", 0.5, 0.0, 0.1113], ["Ga", 0.6667, 0.3333, 0.1113], ["Ga", 0.8333, 0.6667, 0.1113], ["Ga", 0.8333, 0.1667, 0.1113], ["N", 0.1667, 0.6667, 0.125], ["N", 0.3333, 1.0, 0.125], ["N", 0.1667, 0.1667, 0.125], ["N", 0.3333, 0.5, 0.125], ["N", 0.5, 0.8333, 0.125], ["N", 0.5, 0.3333, 0.125], ["N", 0.6667, 0.6667, 0.125], ["N", 0.8333, 1.0, 0.125], ["N", 0.6667, 0.1667, 0.125], ["N", 0.8333, 0.5, 0.125], ["N", 0.0, 0.8333, 0.125], ["N", 1.0, 0.3333, 0.125], ["Ga", 0.1667, 0.6667, 0.167], ["Ga", 0.3333, 1.0, 0.167], ["Ga", 0.1667, 0.1667, 0.167], ["Ga", 0.3333, 0.5, 0.167], ["Ga", 0.5, 0.8333, 0.167], ["Ga", 0.5, 0.3333, 0.167], ["Ga", 0.6667, 0.6667, 0.167], ["Ga", 0.8333, 1.0, 0.167], ["Ga", 0.6667, 0.1667, 0.167], ["Ga", 0.8333, 0.5, 0.167], ["Ga", 0.0, 0.8333, 0.167], ["Ga", 1.0, 0.3333, 0.167], ["N", 0.0, 0.5, 0.1807], ["N", 0.1667, 0.8333, 0.1807], ["N", 0.0, 0.0, 0.1807], ["N", 0.1667, 0.3333, 0.1807], ["N", 0.3333, 0.6667, 0.1807], ["N", 0.3333, 0.1667, 0.1807], ["N", 0.5, 0.5, 0.1807], ["N", 0.6667, 0.8333, 0.1807], ["N", 0.5, 0.0, 0.1807], ["N", 0.6667, 0.3333, 0.1807], ["N", 0.8333, 0.6667, 0.1807], ["N", 0.8333, 0.1667, 0.1807], ["Ga", 0.0, 0.5, 0.2226], ["Ga", 0.1667, 0.8333, 0.2226], ["Ga", 0.0, 0.0, 0.2226], ["Ga", 0.1667, 0.3333, 0.2226], ["Ga", 0.3333, 0.6667, 0.2226], ["Ga", 0.3333, 0.1667, 0.2226], ["Ga", 0.5, 0.5, 0.2226], ["Ga", 0.6667, 0.8333, 0.2226], ["Ga", 0.5, 0.0, 0.2226], ["Ga", 0.6667, 0.3333, 0.2226], ["Ga", 0.8333, 0.6667, 0.2226], ["Ga", 0.8333, 0.1667, 0.2226], ["N", 0.1667, 0.6667, 0.2364], ["N", 0.3333, 1.0, 0.2364], ["N", 0.1667, 0.1667, 0.2364], ["N", 0.3333, 0.5, 0.2364], ["N", 0.5, 0.8333, 0.2364], ["N", 0.5, 0.3333, 0.2364], ["N", 0.6667, 0.6667, 0.2364], ["N", 0.8333, 1.0, 0.2364], ["N", 0.6667, 0.1667, 0.2364], ["N", 0.8333, 0.5, 0.2364], ["N", 0.0, 0.8333, 0.2364], ["N", 1.0, 0.3333, 0.2364], ["H", 0.3333, 1.0, 0.2582], ["H", 0.1667, 0.1667, 0.2582], ["H", 0.3333, 0.5, 0.2582], ["H", 0.5, 0.8333, 0.2582], ["H", 0.6667, 0.6667, 0.2582], ["H", 0.6667, 0.1667, 0.2582], ["H", 0.8333, 0.5, 0.2582], ["H", 0.0, 0.8333, 0.2582], ["H", 1.0, 0.3333, 0.2582], ["O", 0.9945, 0.0019, 0.6421], ["Sc", 0.7929, 0.1778, 0.8159], ["O", 0.6039, 0.0843, 0.8623], ["Sc", 0.3331, 0.4941, 0.6621], ["O", 0.0259, 0.6743, 0.9132], ["O", 0.3447, 0.3361, 0.9144], ["Sc", 0.8098, 0.4846, 0.6635], ["Sc", 0.8436, 0.5027, 0.9318], ["O", 0.8135, 0.329, 0.6874], ["Sc", 0.8222, 0.0055, 0.6684], ["Sc", 0.6562, 0.664, 0.6686], ["O", 0.5039, 0.5034, 0.96], ["Sc", 0.8502, 0.0005, 0.9365], ["Sc", 0.9864, 0.6277, 0.727], ["O", 0.3428, 0.6686, 0.9603], ["O", 0.898, 0.207, 0.8539], ["O", 0.4844, 0.5762, 0.8466], ["Sc", 0.3296, 0.4884, 0.9353], ["Sc", 0.7401, 0.0254, 0.8704], ["Sc", 0.6843, 0.7491, 0.8276], ["O", 0.4603, 0.1305, 0.6864], ["O", 0.5406, 0.3247, 0.8472], ["O", 0.3812, 0.7393, 0.8622], ["Al", 0.5045, 0.6903, 0.8751], ["O", 0.6864, 0.9618, 0.8254], ["Sc", 0.6799, 0.172, 0.9341], ["O", 0.172, 0.8344, 0.9614], ["O", 0.8287, 0.8326, 0.6852], ["O", 0.8029, 0.1425, 0.6407], ["Sc", 0.0094, 0.8397, 0.9346], ["O", 0.3084, 0.1412, 0.6396], ["Sc", 0.9621, 0.6188, 0.8259], ["O", 0.3266, 0.8275, 0.9155], ["Sc", 0.3618, 0.345, 0.8372], ["O", 0.3454, 0.6582, 0.7529], ["O", 0.0026, 0.1755, 0.9106], ["O", 0.0978, 0.5637, 0.8542], ["O", 0.3402, 0.836, 0.6865], ["O", 0.2101, 0.384, 0.8562], ["O", 0.9946, 0.5162, 0.6399], ["O", 0.3248, 0.3369, 0.6881], ["O", 0.4931, 0.5129, 0.7532], ["O", 0.3405, 0.9592, 0.8577], ["O", 0.6794, 0.3343, 0.9595], ["O", 0.0834, 0.6175, 0.7937], ["Sc", 0.4796, 0.926, 0.8295], ["Sc", 0.4348, 0.1086, 0.7782], ["Sc", 0.2836, 0.5719, 0.8326], ["O", 0.5645, 0.3711, 0.7882], ["Sc", 0.6783, 0.6683, 0.9335], ["O", 0.8372, 0.1638, 0.9608], ["Sc", 0.5054, 0.337, 0.9368], ["O", 0.6699, 0.3229, 0.6398], ["Al", 0.3255, 0.0095, 0.6582], ["O", 0.0078, 0.461, 0.7338], ["O", 0.6532, 0.4923, 0.6886], ["O", 0.3143, 0.9342, 0.8028], ["O", 0.9069, 0.2529, 0.7833], ["O", 0.3876, 0.1965, 0.7412], ["O", 0.4953, 0.663, 0.9127], ["O", 0.6777, 0.8166, 0.8688], ["Sc", 0.2171, 0.9952, 0.8319], ["Sc", 0.3216, 0.9776, 0.7173], ["O", 0.1604, 0.4899, 0.9144], ["O", 0.0776, 0.8024, 0.8467], ["Sc", 0.0076, 0.3284, 0.9391], ["O", 0.8444, 0.8376, 0.9164], ["O", 0.4814, 0.6835, 0.6858], ["O", 0.8412, 0.6647, 0.9593], ["O", 0.645, 0.8315, 0.6417], ["Al", 0.4419, 0.6206, 0.778], ["O", 0.5043, 0.1679, 0.9147], ["Sc", 0.6558, 0.1601, 0.6656], ["O", 0.2688, 0.1586, 0.8615], ["Sc", 0.9903, 0.8361, 0.6662], ["O", 0.1744, 0.3539, 0.9622], ["O", 0.8189, 0.4019, 0.8167], ["O", 0.5022, 0.5266, 0.6403], ["Sc", 0.3714, 0.3315, 0.7706], ["O", 0.6786, 0.0012, 0.9147], ["O", 0.6732, 0.5001, 0.9162], ["Sc", 0.3341, 0.0043, 0.9378], ["O", 0.1819, 0.3314, 0.6402], ["O", 0.1754, 0.8456, 0.6405], ["O", 0.333, 0.4589, 0.7998], ["O", 0.3044, 0.1796, 0.8037], ["O", 0.9906, 0.661, 0.6849], ["Sc", 0.4761, 0.1542, 0.872], ["O", 0.3949, 0.7341, 0.8048], ["Sc", 0.0444, 0.3761, 0.8741], ["Sc", 0.9349, 0.4346, 0.7743], ["Sc", 0.4798, 0.3166, 0.702], ["O", 0.8496, 0.3337, 0.9144], ["O", 0.992, 0.9846, 0.9615], ["O", 0.3643, 0.1695, 0.9621], ["Sc", 0.1809, 0.1694, 0.8986], ["O", 0.6666, 0.831, 0.9595], ["O", 0.5083, 0.9993, 0.9597], ["O", 0.62, 0.7117, 0.788], ["Sc", 0.1702, 0.6632, 0.9386], ["O", 0.1866, 0.5299, 0.6877], ["O", 0.4725, 0.9861, 0.6409], ["O", 0.1777, 0.9984, 0.9138], ["O", 0.8226, 0.6661, 0.6415], ["O", 0.7959, 0.6547, 0.8156], ["O", 0.0015, 0.4999, 0.9609], ["Sc", 0.5039, 0.8371, 0.9352], ["O", 0.3393, 0.6842, 0.6404], ["O", 0.1831, 0.9901, 0.6855], ["O", 0.4223, 0.966, 0.7516], ["O", 0.1734, 0.7818, 0.7363], ["O", 0.8405, 0.5566, 0.7573], ["O", 0.9964, 0.1725, 0.6886], ["Al", 0.6363, 0.3272, 0.8173], ["Sc", 0.272, 0.7741, 0.7738], ["Sc", 0.3386, 0.6842, 0.7121], ["O", 0.5885, 0.1492, 0.8073], ["Sc", 0.2029, 0.7634, 0.8751], ["O", 0.6386, 0.9836, 0.6832], ["Sc", 0.9953, 0.3491, 0.6978], ["Sc", 0.163, 0.1707, 0.6665], ["Sc", 0.6871, 0.5745, 0.7753], ["Sc", 0.1575, 0.6673, 0.6601], ["Al", 0.4988, 0.8412, 0.662]]}, "definitions": "The barrier for holes is the channel's valence edge less the insulator's, and that for electrons is the insulator's conduction edge less the channel's. By our own rule, the glass's valence edge passes over one filled level for every 20 anions, which in oxides usually puts it 0.2 to 0.7 eV under the highest, and with nitrogen can put it further. Its conduction edge passes over up to as many empty levels that are spread over fewer than ten atoms.", "run_times": ["r²SCAN and HSE06 on the channel's crystal (4 atoms): 11 s on 16 vCPUs (Intel Xeon).", "melt, quench and vibrations of the glass with PET-MAD, 6 runs (105 atoms): 1,690 to 1,758 s each on 4 vCPUs (AMD EPYC).", "r²SCAN relaxation of the glass in the DFT code, 6 runs (105 atoms): 90 to 302 s each on 16 vCPUs (AMD EPYC, Intel Xeon).", "levels of the glass in the DFT code, once with HSE06 and twice with dielectric-dependent PBE0, 6 runs (105 atoms): 228 to 776 s each on 16 vCPUs (AMD EPYC, Intel Xeon).", "melt and quench of the insulator on the channel with PET-MAD, 10 runs (292 atoms): 810 to 1,954 s each on 16 vCPUs (AMD EPYC, Intel Xeon).", "r²SCAN relaxation of the stack in the DFT code, 10 runs (382 atoms): 311 to 629 s each on 16 vCPUs (AMD EPYC, Intel Xeon)."]}